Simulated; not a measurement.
{"formula": "Au", "space_group": "Fm-3m", "property": "dilute substitutional solute", "of": {"solute": "Ag"}, "method": {"name": "r²SCAN supercell, relaxed in a fixed cell and corrected for its strain", "program": "dft", "known_error": "In pure non-magnetic metals, plain r²SCAN missed 22 measured heats of solution by 0.13 eV on average and up to 0.5, 32 changes of volume by 0.6 Å³ and up to 3.8, with transition metals' the worst, and 18 bindings with a vacancy by 0.07 eV and up to 0.2, and all three heats at saturation were 0.3 to 0.7 eV too high."}, "notes": ["One atom of Ag took the place of one of Au in a supercell of 48 atoms that repeats every 10.1 Å, and the atoms were relaxed in the fixed cell.", "No site between the atoms was calculated. Each relaxation kept its starting symmetry, so a lower form with less would have been missed. Zero-point motion and the entropy of vibrations are left out.", "The values leave out spin–orbit coupling."], "structure": {"cell": {"a": 4.124}, "sites": [["Au", "4a", 0, 0, 0]], "relaxed_in": "r²SCAN", "starting_structure": "a measured one from the Crystallography Open Database"}, "values": {"replaces": "Au", "heat_of_solution_from_its_element_eV": -0.23, "heat_of_solution_at_saturation_eV": 0.02, "change_of_volume_Å3_per_solute_atom": -0.4, "strongest_binding_with_a_neighbouring_vacancy_eV": -0.04}, "ground_state": {"method": "r²SCAN", "program": "dft", "energy_above_hull_meV_per_atom": 0, "magnetic_order": "none"}, "notes_on_the_results": {"notes": ["Its heat of solution is −0.23 eV, counted from fcc Ag (space group Fm-3m), so dissolving it gives off heat. At saturation the heat is 0.02 eV, with a chemical potential, counted from the element at 0 K, of −0.25 eV for Ag, in equilibrium with solid AgAu₈ from Alexandria. That heat depends on how stable solid AgAu₈ really is, for which only a predicted structure was used. With little or no cost even then, it may dissolve far beyond the dilute limit, or form a compound that isn't listed.", "Relaxing moves the nearest atoms: 12 Au by under 0.01 Å on average. By the cell's stress and the host's bulk modulus, each atom of Ag would shrink the crystal by 0.4 Å³, or 2% of a mean atom's volume. The Ag has next to no moment.", "Its binding energy with a vacancy of Au at 2.92 Å is −0.04 eV, so they repel. There the Ag moves 0.08 Å towards the empty site. That is counted from the solute and the vacancy in cells of their own, with every cell corrected for its strain."]}, "run_times": {"this_property": ["Choice of a supercell: 2 s on 16 vCPUs (AMD EPYC).", "r²SCAN single point, 3 runs (1 atom, 8,640 k-points): 40 to 45 s each on 4 vCPUs (AMD EPYC), summing to 2.2 min.", "r²SCAN single point, 5 runs: from 72 s (48 atoms, 3×3×3 k-mesh, spin-polarised) to 4.9 min (47 atoms, 180 k-points) on 16 vCPUs (AMD EPYC), summing to 15 min.", "r²SCAN relaxation in a fixed cell, 6 runs (3×3×3 k-mesh): from 29 s (48 atoms, 3 steps) to 94 s (47 atoms, 4 steps) on 16 vCPUs (AMD EPYC), summing to 6.1 min.", "Together these used 5.7 vCPU-hours.", "Its runs, timed or not, include those on the perfect crystal, but not any shared ones behind its elements' energies and its competing phases."]}}